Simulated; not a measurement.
{"formula": "C30H22Cl4CuN8O4", "space_group": "P-1", "property": "orbital make-up of the electronic states", "method": {"name": "r²SCAN+rVV10, with Löwdin's projections of the states", "program": "our DFT code", "known_error": "In our tests on 61 crystals, our DFT code and VASP agreed within 0.05 eV on a centre and 1 point on a share nine times in ten, but another choice of orbitals often changes a share by 10 to 60% of itself, and typically moves a centre by 0.1 eV, or by 0.3 for an early metal's d and 0.7 for a metal's p."}, "notes": ["Our DFT code projects the states on free atoms' orbitals, made orthogonal by Löwdin's method, and our own script averages over energy, so counts and shares are approximate.", "A shell's centre is the mean energy of the middle 80% of its filled states, over all its element's atoms, and its marks are the means around their 10% and 90% points. Its count includes its share of the bonds, so a formally empty shell has one too.", "Energies are from the valence-band top, and states are counted down to −12 eV. A shell may have gaps between its marks, so its centre is a mean and needn't be a level. Weight in a distant band can pull a mark far out, and the centre too.", "The shares of the highest filled and the lowest empty state are means over any states that are degenerate with them. Those within 0.3 eV can differ, since a flatter band nearby can outweigh that state.", "The rest of the states lies in shells that aren't named, such as most elements' outer s, or in no orbital, as between the atoms. Most metals' empty p shells aren't projected on, so their neighbours' counts and shares take in part of that weight.", "The remaining notes are on the crystal's structure and ground state.", "Without a U, the gap in r²SCAN+rVV10 of a compound with moments on an open d shell can be several times too narrow.", "r²SCAN+rVV10 can choose the wrong magnetic order, or give one to a crystal that really has none."], "caution": "Some of these results are doubtful; see the notes after them.", "structure": {"cell": {"a": 7.495, "b": 7.932, "c": 13.002, "alpha": 75.54, "beta": 89.95, "gamma": 74.61}, "sites": [["Cu", "1a", 0, 0, 0], ["C", "2i", 0.0294, 0.9948, 0.7045], ["C", "2i", 0.0459, 0.9071, 0.3969], ["C", "2i", 0.089, 0.0314, 0.214], ["C", "2i", 0.1447, 0.379, 0.3474], ["C", "2i", 0.1631, 0.622, 0.0863], ["C", "2i", 0.1816, 0.5919, 0.9812], ["C", "2i", 0.2375, 0.8416, 0.4181], ["C", "2i", 0.2388, 0.5119, 0.28], ["C", "2i", 0.2797, 0.9587, 0.2324], ["C", "2i", 0.3052, 0.4316, 0.9662], ["C", "2i", 0.3223, 0.3972, 0.8586], ["C", "2i", 0.3547, 0.8678, 0.3353], ["C", "2i", 0.4009, 0.338, 0.16], ["C", "2i", 0.4144, 0.3115, 0.0535], ["C", "2i", 0.4407, 0.837, 0.9567], ["O", "2i", 0.0586, 0.7624, 0.1042], ["O", "2i", 0.5028, 0.2387, 0.2371], ["N", "2i", 0.0133, 0.1324, 0.1092], ["N", "2i", 0.0867, 0.71, 0.8922], ["N", "2i", 0.2623, 0.489, 0.1712], ["N", "2i", 0.3182, 0.9577, 0.9638], ["H", "2i", 0.01, 0.391, 0.3101], ["H", "2i", 0.0434, 0.117, 0.5387], ["H", "2i", 0.1234, 0.4095, 0.4247], ["H", "2i", 0.1782, 0.9399, 0.7212], ["H", "2i", 0.1569, 0.6504, 0.2713], ["H", "2i", 0.2305, 0.2399, 0.3606], ["H", "2i", 0.2165, 0.3321, 0.8441], ["H", "2i", 0.302, 0.5223, 0.7962], ["H", "2i", 0.37, 0.9778, 0.1681], ["H", "2i", 0.3764, 0.494, 0.3156], ["H", "2i", 0.4562, 0.304, 0.8538], ["Cl", "2i", 0.3271, 0.7334, 0.5466], ["Cl", "2i", 0.4078, 0.2116, 0.6409]], "relaxed_in": "r²SCAN+rVV10", "starting_structure": "a measured one from the Crystallography Open Database"}, "values": {"filled_shells": {"Cu 3d": {"electrons_per_atom": 9.3, "centre_eV": -2.26, "lower_mark_eV": -4.8, "upper_mark_eV": -0.7}, "C 2p": {"electrons_per_atom": 2.6, "centre_eV": -5.54, "lower_mark_eV": -9.6, "upper_mark_eV": -1.9}, "O 2p": {"electrons_per_atom": 4.6, "centre_eV": -4.16, "lower_mark_eV": -7.8, "upper_mark_eV": -1.4}, "N 2p": {"electrons_per_atom": 3.2, "centre_eV": -4.92, "lower_mark_eV": -9.0, "upper_mark_eV": -1.3}, "H 1s": {"electrons_per_atom": 0.7, "centre_eV": -5.68, "lower_mark_eV": -10.3, "upper_mark_eV": -3.4}, "Cl 3p": {"electrons_per_atom": 5.0, "centre_eV": -3.63, "lower_mark_eV": -7.0, "upper_mark_eV": -1.7}}, "shares_within_0.3_eV_of_the_valence_band_top_percent": {"N 2p": 28, "C 2p": 26, "Cu 3d": 21, "O 2p": 15, "Cl 3p": 2, "the rest": 8}, "shares_within_0.3_eV_of_the_conduction_band_bottom_percent": {"Cu 3d": 46, "N 2p": 25, "O 2p": 11, "C 2p": 6, "the rest": 11}, "shares_of_the_highest_filled_state_percent": {"N 2p": 30, "C 2p": 21, "Cu 3d": 19, "O 2p": 15, "Cl 3p": 2, "the rest": 12}, "shares_of_the_lowest_empty_state_percent": {"Cu 3d": 44, "N 2p": 27, "O 2p": 11, "C 2p": 6, "H 1s": 1, "the rest": 11}, "other_spins_edge_below_the_valence_band_top_eV": 0.06, "other_spins_edge_above_the_conduction_band_bottom_eV": 0.46, "top_and_bottom_have_opposite_spins": true}, "ground_state": {"method": "r²SCAN+rVV10", "program": "our DFT code", "energy_above_hull_meV_per_atom": 329, "magnetic_order": "ferromagnetic", "kind_of_order_is_decided_in_this_method": false}, "notes_on_the_results": {"notes": ["What a shell has below the lowest energy that is counted, as in the 2s bands of N, O and F, is left out, so its count can be short. That limit may run through a band here, so the marks and centres of H 1s may depend on it.", "The remaining notes are on the crystal's structure and ground state.", "Its volume ends 7% smaller than in the measured structure from which it began. The calculation leaves out thermal and zero-point expansion.", "The magnetic order is undecided, since the lowest states are too close to rank with confidence. The spins lie 7.5 Å or more apart and hardly couple, so they would be paramagnetic at all but the lowest temperatures."]}, "run_times": {"this_property": ["Our DFT code, r²SCAN+rVV10 single point with density of states (69 atoms, 48 k-points, 320-point k-mesh for the density of states, spin-polarised): 7.8 min on 16 vCPUs (AMD EPYC)."]}}